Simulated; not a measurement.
{"property": "adsorption energy", "adsorbate": "Hf(NMe2)4", "adsorbate_name": "tetrakis(dimethylamido)hafnium", "adsorbate_formula": "C8H24HfN4", "surface": "TiN(111), with a full layer of F in the places of the next N", "series": ["Adsorption of Hf(NMe2)4 on TiN(111), changing how the surface is ended"], "definition": "The energy of the slab with one adsorbate, less those of the relaxed clean slab and the free adsorbate, so that a negative one means binding. It has no zero-point, thermal or spin–orbit term.", "method": "Plane-wave PAW DFT, with a dipole correction and Gaussian smearing of 0.2 eV, extrapolated to none. r²SCAN+rVV10 relaxed the slabs at a cutoff of 570 eV with a shifted 2×2 mesh, and their energies are single points with a shifted 3×3 mesh. rev-vdW-DF2 and vdW-DF2 each relaxed the lowest structure and its references again, with no search of its own (so a looser form may be lower in it) and with the slab scaled to its own lattice, at 510 eV (570 for vdW-DF2). The free adsorbate is in a box, at Γ with 0.01 eV of smearing, relaxed from a conformer that the learned potential OrbMol chose. The DFT code's cutoffs are the middle of a smooth edge, and its single points have its search for lower electronic states. The slab's runs have no spin.", "slab": "The slab was cut from the bulk crystal, with 7 atomic layers, of which 4 are Ti. The lowest 3 are held at the bulk's places. A held layer of O covers its back. Its cell has 48 Ti, 36 N, 12 F and 12 O, and one adsorbate on one side, which is 1.08 per nm².", "search": "The learned potential PET-MAD with D3 and another learned potential proposed poses from 240 starts and 48 further moves. DFT took a few steps in 10 trials, and went on to relax 4. The search was for the whole molecule, and didn't look for its reactions, whose products may lie much lower. Starts were put in contact, so a barrier may lie between the gas and a structure here.", "known_errors": "This sort of face wasn't checked against measurements. On others r²SCAN+rVV10 mostly bound small adsorbates too strongly, with mean errors of 23% for atoms, radicals and CO on bare metals, 31% for other molecules there and 41% on bare conducting compounds. Against the RPA on its own structures, on Cu, Ru, Mo and TiN, r²SCAN+rVV10 bound molecules more strongly by 0.42 eV on average (44%, in 38 cases), and atoms and radicals by 0.45 eV (12%, in 17). rev-vdW-DF2 did so by 21% and 13%. In 70 random cases, two searches that were at least as thorough as this one differed by over 0.05 eV in five (by up to 1.2 eV, or about 50%), and in a sixth only one of them found a minimum with the molecule whole. So a lower structure is missed in a few per cent or more. In 25 cases, 1.3 to 2 times the area moved the energy by 0.02 eV on average (1%), and 0.19 at most. On ten metallic faces two more held layers moved CO's and O's energies by 0.06 eV on average (2%), and by 0.13 at most.", "notes": ["The full, ordered layer is an idealised ending."], "adsorption_energy_eV": {"r²SCAN+rVV10": -0.73, "rev-vdW-DF2": -0.59, "vdW-DF2": -0.68}, "agreement": "The 3 functionals agree on the sign. They span 0.14 eV, or 19% of r²SCAN+rVV10's value.", "log10_of_the_desorption_rate_per_s": {"about": "Only an estimate, which takes the binding energy for the barrier. Its prefactor of 1e16 per second is assumed, and could be off by two or three powers of ten. Each 0.1 eV of error in the energy is about another, and r²SCAN+rVV10 mostly binds too strongly, so the true rate is probably higher, and may lie outside the range. A reaction may come first.", "150 °C": {"r²SCAN+rVV10": 7, "range_over_the_functionals": [7, 9]}, "300 °C": {"r²SCAN+rVV10": 10, "range_over_the_functionals": [10, 11]}}, "in_r²SCAN+rVV10": {"geometry": {"about": "A bond here is a distance within 0.4 Å of the sum of two covalent radii, or 0.3 Å with H.", "binding": "No atom of it is within bonding distance of the surface, and it has no ordinary hydrogen bond.", "pair_that_comes_nearest_to_a_bond_ang": {"adsorbate H to surface Ti": 3.3}, "height_of_its_lowest_C_over_the_outermost_F_ang": 2.7, "its_most_changed_bonds_free_and_adsorbed_ang": {"Hf–N": [[2.034, 2.047], [2.034, 2.043], [2.035, 2.033], [2.034, 2.033]]}, "largest_move_in_the_slab_but_for_H_ang": {"F": 0.02}, "shortest_distance_to_its_periodic_images_ang": 3.73}, "parts_of_the_energy_eV": {"straining_the_slab": 0.01, "straining_the_adsorbate": 0.18, "between_its_periodic_images_without_the_slab": -0.07, "joining_the_two_in_those_shapes": -0.85}, "rVV10's_term_within_the_whole_eV": -0.75, "bader_charges_e": {"net_on_the_adsorbate's_atoms": 0.08}, "dipole_of_the_free_adsorbate_debye": 0.01, "work_function_clean_and_covered_eV": [4.33, 4.2], "d_band_centre_of_the_clean_site_from_the_fermi_level_eV": {"Ti": 0.66}, "structure": {"about": "In Å, from the slab's nearest atom, with z along the outward normal.", "cell_ang": [[10.347, 0.0, 0.0], [-5.174, 8.961, 0.0], [0.0, 0.0, 33.0]], "adsorbate": ["Hf -3.31 0.03 3.60", "C -3.47 -3.07 2.79", "N -4.08 -1.81 3.17", "C -5.40 -2.02 3.73", "H -3.30 -3.72 3.67", "H -4.11 -3.63 2.10", "H -2.51 -2.91 2.30", "H -6.10 -2.40 2.97", "H -5.82 -1.08 4.11", "H -5.38 -2.73 4.57", "C -0.55 1.45 2.84", "N -1.35 0.29 3.10", "C -0.53 -0.88 3.37", "H -1.17 2.29 2.51", "H 0.02 1.77 3.73", "H 0.19 1.26 2.04", "H 0.22 -0.69 4.15", "H 0.01 -1.22 2.47", "H -1.14 -1.73 3.71", "C -6.02 1.50 2.78", "N -4.60 1.51 3.05", "C -4.12 2.84 3.36", "H -6.35 0.52 2.45", "H -6.29 2.23 2.00", "H -6.60 1.78 3.68", "H -3.07 2.81 3.69", "H -4.17 3.51 2.49", "H -4.70 3.30 4.18", "C -4.54 0.57 6.37", "N -3.35 0.22 5.64", "C -2.24 -0.05 6.53", "H -5.36 0.82 5.69", "H -4.88 -0.25 7.02", "H -4.38 1.45 7.02", "H -1.34 -0.29 5.97", "H -2.02 0.81 7.17", "H -2.46 -0.90 7.20"], "nearest_atoms_of_the_slab": ["F 0.00 0.00 0.00", "F -5.17 3.01 0.00", "F -5.19 -2.98 0.00", "F -7.77 1.48 0.09", "F -2.57 -1.50 0.10", "F -0.02 3.02 0.09", "F -2.57 -4.47 0.13", "F -5.21 0.01 0.09", "F -2.57 1.53 0.14", "F -0.03 -2.97 0.10", "F -2.57 4.48 0.10", "Ti 0.88 1.55 -1.17", "Ti -6.97 3.01 -1.17", "F -7.76 -1.47 0.15", "Ti -4.27 -4.52 -1.17", "Ti -1.74 -3.00 -1.17", "Ti -6.92 -0.02 -1.17", "Ti 0.91 -1.54 -1.16", "Ti -1.74 2.97 -1.17", "Ti -4.29 4.54 -1.17", "Ti -4.26 1.45 -1.15"]}}, "as_the_other_functionals_relaxed_it": {"rev-vdW-DF2": {"lattice_longer_by_percent": 0.1, "distance_from_its_H_to_Ti_ang": 3.38}, "vdW-DF2": {"lattice_longer_by_percent": 2.5, "distance_from_its_H_to_Ti_ang": 3.43}}, "orbital_levels_from_the_vacuum_eV": {"about": "An empty level within 1.2 eV of the vacuum is left out.", "r²SCAN+rVV10": {"free_adsorbate": {"highest_filled": -4.74}}}, "runs_below": "They are those on the slab with its adsorbate, and any that ran out of memory. The references' had like inputs, and are left out with their warnings. The first steps were stopped after six on purpose, which the DFT code can call a failure.", "run_times": ["run in the DFT code that needed more memory, 2 runs: 73 to 539 s each on 8 vCPUs (AMD EPYC).", "relaxations with a learned potential, and not DFT (145 atoms): 52 s on one shared H100.", "search for poses with the learned potential PET-MAD-S 1.6.0 and D3 (145 atoms): 1,867 s on 16 vCPUs (Intel Xeon).", "r²SCAN+rVV10 first steps from several poses in the DFT code, 3 runs (145 atoms): 712 to 1,484 s each on 8 vCPUs (AMD EPYC).", "r²SCAN+rVV10 relaxation, 4 runs (145 atoms): 276 to 1,508 s each on 8 vCPUs (AMD EPYC, Intel Xeon).", "r²SCAN+rVV10 single point, 4 runs (145 atoms): 405 to 1,045 s each on 16 vCPUs (Intel Xeon).", "rev-vdW-DF2 relaxation (145 atoms): 411 s on 8 vCPUs (AMD EPYC).", "rev-vdW-DF2 single point (145 atoms): 124 s on 16 vCPUs (Intel Xeon).", "vdW-DF2 relaxation (145 atoms): 695 s on 8 vCPUs (AMD EPYC).", "vdW-DF2 single point (145 atoms): 107 s on 16 vCPUs (AMD EPYC)."]}